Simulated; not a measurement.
{"formula": "Sr3MgIr2O9", "space_group": "P-3m1", "property": "relaxed structure and formation energy", "method": {"name": "r²SCAN", "program": "Our DFT code, and our DFT code for spin–orbit coupling, in r²SCAN's locally collinear form", "known_error": "On oxides and halides in our tests, it missed measured formation enthalpies by 0.07 eV per atom and volumes by 1% on average. Its competing phases and elements may have used any of our builds. Put on one zero, their energies agreed within 0.13 meV per atom in nine of ten, but about one magnetic run in fifty ended in another state."}, "notes": ["A learned potential took the relaxation's first steps, and DFT finished it. No distortion of lower symmetry was looked for, except any that an order of spins or orbitals brings, so the crystal may be unstable against one.", "The values with spin–orbit coupling rest on a further run, with no atom moved and the spins started along c. All the others leave it out. In our tests on six compounds, our DFT code and VASP differed by 0.01 eV per atom on average in the coupling's effect on the formation energy.", "The hull is built from a list of measured and predicted phases of these elements, in the same method. Most of those were relaxed by a learned potential and then loosely by DFT, which in a few left the potential's cell as it was.", "In our tests the cohesive energies of 22 transition metals missed by 0.4 eV per atom on average, and a compound carries its elements' errors in proportion.", "The states at the Fermi level are averaged over about 0.1 eV.", "A label such as Sr1 counts that element's sites, in the structure's order.", "The formation energy is relative to fcc Sr (ferromagnetic in r²SCAN, unlike the real metal; the moments lower that metal by about 8 meV per Sr atom), hcp Mg, fcc Ir and O₂ molecules.", "Our list of phases has no other structure of this formula, so none was compared.", "Without a U, r²SCAN can turn an insulating oxide or halide with moments into a metal.", "The magnetic orders were compared without spin–orbit coupling, which is strong on Ir, and can change which is lowest.", "r²SCAN can give a metal moments that are too large, or that the real one lacks, and can choose the wrong order."], "caution": "Some of these results are doubtful; see the notes after them.", "structure": {"cell": {"a": 5.58, "c": 6.843}, "sites": [["Sr", "1a", 0, 0, 0], ["Sr", "2d", "1/3", "2/3", 0.3445], ["Mg", "1b", 0, 0, 0.5], ["Ir", "2d", "1/3", "2/3", 0.8324], ["O", "3e", 0.5, 0, 0], ["O", "6i", 0.1708, 0.8292, 0.6721]], "relaxed_in": "r²SCAN", "before_relaxation": {"source": "a calculated one from the Alexandria database", "space_group": "P-3m1", "cell": {"a": 5.645, "c": 6.92}, "sites": [["Sr", "1a", 0, 0, 0], ["Sr", "2d", "1/3", "2/3", 0.3445], ["Mg", "1b", 0, 0, 0.5], ["Ir", "2d", "1/3", "2/3", 0.8325], ["O", "3e", 0.5, 0, 0], ["O", "6i", 0.1706, 0.8294, 0.6716]]}}, "values": {"formation_energy_eV_per_atom": -2.149, "energy_above_hull_meV_per_atom": 11, "cohesive_energy_eV_per_atom": 5.28, "band_gap_eV": 0.0, "states_at_fermi_level_per_eV_per_atom": 0.16, "unenhanced_sommerfeld_coefficient_mJ_per_K2_per_mol_of_atoms": 0.37, "density_g_per_cm3": 7.34, "volume_Å3_per_atom": 12.3, "magnetic_order": "antiferromagnetic", "kind_of_order_is_decided_in_this_method": true, "net_moment_μB_per_formula_unit": 0.0, "formation_energy_with_spin_orbit_eV_per_atom": -2.165, "band_gap_with_spin_orbit_eV": 0.0, "states_at_fermi_level_with_spin_orbit_per_eV_per_atom": 0.2, "dimensions_of_bonding": 3, "is_polar": false, "nearest_neighbours_Å": {"Ir–O": 1.92, "Mg–O": 2.03, "Sr–O": 2.74}, "neighbours": {"Sr1": "12 O at 2.79 Å [SrO₁₂ cuboctahedron]", "Sr2": "12 O (3 at 2.74, 6 at 2.79 and 3 at 2.86 Å) [SrO₁₂ cuboctahedron]", "Mg": "6 O at 2.03 Å [MgO₆ octahedron]", "Ir": "6 O (3 at 1.92 and 3 at 1.98 Å) [IrO₆ octahedron]", "O1": "2 Ir at 1.98 Å (180° apart) and 4 Sr (2 at 2.79 and 2 at 2.86 Å)", "O2": "1 Ir at 1.92 Å, 1 Mg at 2.03 Å and 4 Sr (1 at 2.74 and 3 at 2.79 Å)"}, "shortest_distances_of_other_pairs_Å": {"Sr–Ir": 3.34, "Sr–Mg": 3.39, "Sr–Sr": 3.86, "Mg–Ir": 3.94, "Ir–Ir": 3.95}, "lowest_mixture_of_other_formulas": [{"formula": "Sr2MgIrO6", "space_group": "Fm-3m", "share_of_atoms": 0.667, "formation_energy_eV_per_atom": -2.317, "structure_is_from": "the Materials Project"}, {"formula": "SrIrO3", "space_group": "Cmcm", "share_of_atoms": 0.333, "formation_energy_eV_per_atom": -1.845, "structure_is_by_analogy": true}], "energy_above_that_mixture_meV_per_atom": 11}, "notes_on_the_results": {"notes": ["Through its 12 O, Sr1 shares faces with 6 Sr, 2 Mg and 6 Ir, and corners with 12 Sr. Through its 12 O, Sr2 shares faces with 6 Sr, 3 Mg and 5 Ir, and corners with 12 Sr. Through its 6 O, Mg shares faces with 8 Sr, and corners with 6 Ir. Through its 6 O, Ir shares faces with 8 Sr, and corners with 3 Mg and 3 Ir (Ir–O–Ir 180°).", "The Ir ions lie on a symmetry axis and, by a rough count from the net moment, may have their d level partly filled, and no run started from a Jahn–Teller distortion that alternates from ion to ion. So r²SCAN could have missed a gap that needs such a distortion, or an order of the orbitals or charges.", "By the formula's charges, its Ir has four 5d electrons, and in an octahedron spin–orbit coupling usually leaves such an ion with no moment (J = 0). So the real crystal may well have no moments on Ir, and no order of them. In our tests K₂OsBr₆ and Ba₂YIrO₆ kept their moments even with the coupling, though both are really non-magnetic (Warzanowski et al., doi:10.1103/PhysRevB.108.125120, 2023; and Hammerath et al., arXiv:1707.06027, 2017).", "With spin–orbit coupling, Ir's spin density can point many ways within each atom, and r²SCAN has no unique form for that. The run with it takes the locally collinear form, which follows the spin's direction at each point. The gap and Ir's spin can depend strongly on that choice, and on the code. The projected form, which is our DFT code's default and takes only the spin along one axis, tends to give narrower gaps, and the multicollinear form wider ones. None is known to be the most accurate. We haven't tested this form's energies or densities of states against another code."]}, "run_times": {"relaxation_and_ground_state": ["The learned potential PET-MAD, first guess at the structure, which DFT may not use (15 atoms): 12 s on 4 vCPUs (Intel Xeon).", "Our DFT code, r²SCAN single point, 3 runs (15 atoms): from 9 s (144 k-points, light settings) to 15 s (144 k-points, spin-polarised, light settings) on 4 vCPUs (AMD EPYC), summing to 39 s.", "Our DFT code, r²SCAN single point, 10 runs (spin-polarised): from 6 s (30 atoms, 72 k-points, light settings) to 57 s (60 atoms, 96 k-points, light settings) on 16 vCPUs (AMD EPYC), summing to 2.6 min.", "Our DFT code, r²SCAN relaxation (15 atoms, 288 k-points, spin-polarised, 5 steps): 16 s on 16 vCPUs (AMD EPYC).", "Our DFT code, r²SCAN single point (15 atoms, 144 k-points, spin-polarised, light settings): 1.7 min on 4 vCPUs (AMD EPYC).", "Our DFT code, r²SCAN single point with band energies (30 atoms, 243 k-points, bands at 69 k-points, spin-polarised): 49 s on 16 vCPUs (AMD EPYC).", "Our DFT code, r²SCAN single point (30 atoms, 81 k-points, with the density of states on a finer mesh, spin-polarised): 88 s on 16 vCPUs (Intel Xeon).", "Our DFT code, r²SCAN+SOC single point (30 atoms, 81 k-points, with the density of states on a finer mesh): 5.1 min on 16 vCPUs (Intel Xeon).", "Together these used 2.9 vCPU-hours."]}}